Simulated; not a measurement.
{"formula": "Ca2In5Bi", "space_group": "Pbam", "property": "relaxed structure and formation energy", "method": {"name": "r²SCAN", "program": "dft", "known_error": "On alloys and other crystals with few anions or none in our tests, it missed measured formation enthalpies by 0.05 eV per atom and volumes by 1.5% on average. Its competing phases and elements may have used any of our builds. Put on one zero, their energies agreed within 0.13 meV per atom in nine of ten, but about one magnetic run in fifty ended in another state."}, "notes": ["A learned potential took the relaxation's first steps, and DFT finished it. No distortion of lower symmetry was looked for, except any that an order of spins or orbitals brings, so the crystal may be unstable against one.", "The hull is built from a list of measured and predicted phases of these elements, in the same method. Most of those were relaxed by a learned potential and then loosely by DFT, which in a few left the potential's cell as it was.", "Without spin–orbit coupling, which lowers free atoms of Tl, Pb, Bi and Po, the cohesive energy is too high.", "The states at the Fermi level are averaged over about 0.1 eV.", "A label such as In1 counts that element's sites, in the structure's order.", "The formation energy is relative to fcc Ca, tetragonal In and rhombohedral Bi.", "Our list of phases has no other structure of this formula, so none was compared."], "values": {"formation_energy_eV_per_atom": -0.426, "energy_above_hull_meV_per_atom": 55, "cohesive_energy_eV_per_atom": 2.73, "band_gap_eV": 0.0, "states_at_fermi_level_per_eV_per_atom": 0.43, "unenhanced_sommerfeld_coefficient_mJ_per_K2_per_mol_of_atoms": 1.02, "density_g_per_cm3": 6.69, "volume_Å3_per_atom": 26.78, "magnetic_order": "none", "formation_energy_with_spin_orbit_eV_per_atom": -0.424, "band_gap_with_spin_orbit_eV": 0.0, "states_at_fermi_level_with_spin_orbit_per_eV_per_atom": 0.44, "dimensions_of_bonding": 3, "is_polar": false, "nearest_neighbours_Å": {"Ca–Bi": 3.25, "In–In": 3.25}, "neighbours": {"Ca": "2 Bi at 3.25 Å and 10 In at 3.32 to 3.46 Å [cuboctahedron]", "In1": "6 In (4 at 3.32 and 2 at 3.35 Å), 2 Bi at 3.38 Å and 4 Ca at 3.38 Å [cuboctahedron]", "In2": "6 In (2 at 3.25 and 4 at 3.32 Å), 4 Ca at 3.32 to 3.46 Å and 2 Bi at 3.51 Å [cuboctahedron]", "In3": "7 In at 3.25 to 3.38 Å, 4 Ca (2 at 3.34 and 2 at 3.42 Å) and 1 Bi at 3.43 Å [cuboctahedron]", "Bi": "4 Ca at 3.25 Å and 8 In (2 at 3.38, 2 at 3.43 and 4 at 3.51 Å) [cuboctahedron]"}, "lowest_mixture_of_other_formulas": [{"formula": "CaIn2", "space_group": "P6_3/mmc", "share_of_atoms": 0.375, "formation_energy_eV_per_atom": -0.594, "structure_is_from": "the Materials Project"}, {"formula": "CaInBi", "space_group": "Cmcm", "share_of_atoms": 0.375, "formation_energy_eV_per_atom": -0.675, "structure_is_by_analogy": true}, {"formula": "In", "space_group": "Cmce", "share_of_atoms": 0.25, "formation_energy_eV_per_atom": -0.019, "lies_below_the_elements_reference": true, "structure_is_by_analogy": true}], "energy_above_that_mixture_meV_per_atom": 55}, "structure": {"cell": {"a": 6.764, "b": 13.533, "c": 4.681}, "sites": [["Ca", "4g", 0.2303, 0.3799, 0], ["In", "2b", 0, 0, 0.5], ["In", "4g", 0.2217, 0.1345, 0], ["In", "4h", 0.0249, 0.7531, 0.5], ["Bi", "2d", 0, 0.5, 0.5]], "relaxed_in": "r²SCAN", "before_relaxation": {"source": "a calculated one from the Alexandria database", "space_group": "Pbam", "cell": {"a": 6.933, "b": 13.566, "c": 4.665}, "sites": [["Ca", "4g", 0.2384, 0.3794, 0], ["In", "2b", 0, 0, 0.5], ["In", "4g", 0.2292, 0.1328, 0], ["In", "4h", 0.0193, 0.7504, 0.5], ["Bi", "2d", 0, 0.5, 0.5]]}}, "notes_on_the_results": {"notes": ["The values with spin–orbit coupling rest on a further run, with no atom moved. All the others leave it out. The coupling's change in the states at the Fermi level is only rough, above all near a band's edge, since its tetrahedra aren't corrected for the bands' curvature.", "The relaxed crystal is itself among the listed phases, one from Alexandria.", "No moments survive from a start with parallel spins."]}, "run_times": {"relaxation_and_ground_state": ["The learned potential PET-MAD, first guess at the structure, which DFT may not use (16 atoms): 17 s on 4 vCPUs (AMD EPYC).", "r²SCAN single point, 2 runs (16 atoms): 28 s (24 k-points, spin-polarised) and 28 s (80 k-points, light settings) on 4 vCPUs (Intel Xeon).", "r²SCAN single point, 2 runs (16 atoms): 15 s (216 k-points) and 16 s (80 k-points, spin-polarised, light settings) on 16 vCPUs.", "r²SCAN relaxation, 2 runs (16 atoms, 5 steps): 32 s (96 k-points) and 32 s (216 k-points) on 16 vCPUs (AMD EPYC).", "r²SCAN single point with band energies (16 atoms, 96 k-points, bands at 107 k-points): 26 s on 16 vCPUs (AMD EPYC).", "r²SCAN single point with density of states (16 atoms, 64 k-points, 512-point k-mesh for the density of states): 16 s on 16 vCPUs (AMD EPYC).", "r²SCAN+SOC single point with density of states (16 atoms, 64 k-points, 512-point k-mesh for the density of states): 83 s on 16 vCPUs (AMD EPYC).", "Together these used 64 vCPU-minutes."]}}